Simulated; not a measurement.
{"formula": "CaRu2As2", "space_group": "I4/mmm", "property": "Seebeck coefficient against doping and temperature", "of": {"carriers": "electrons"}, "method": {"name": "Boltzmann equation at a constant relaxation time, on HSE06's bands with spin–orbit coupling, as our own script fitted them to its levels and r²SCAN's", "program": "The DFT code and BoltzTraP2 26.3.1", "known_error": "In our tests on five undoped semimetals at 300 K, it had the wrong sign in two, and missed the measured coefficients by 8 to 79 μV/K, while it gave another, Fe₂VAl, a false gap of about 1 eV. In later tests with the DFT code on ScAs and WSi₂, whose bands overlap by over 1 eV, it had the right signs, and missed their small coefficients by up to 7 μV/K. Our only test on a doped crystal whose bands overlap by over 0.1 eV in r²SCAN was Cu₃SbSe₄, which is really a semiconductor, and there it missed measured coefficients by up to 370 μV/K."}, "notes": ["Each mass is that of one parabolic band with as many electrons and the same conductivity or Seebeck coefficient. Those are of the electrons alone, and count the undoped crystal's own among them.", "The values without an axis are for grains of all orientations side by side.", "While one sign of carrier conducts, the coefficient depends on how the relaxation time changes with energy, and not on its length. The second set of values has scattering in proportion to the density of states, which in doped crystals missed measurements by more, nearly always falling short, and sometimes had the wrong sign. Among undoped semimetals it had the measured sign in CoSi, NbP, NbAs, TaAs and ScAs, but on r²SCAN's bands not in Fe₂VAl.", "Doping only moves the Fermi level in the static crystal's bands, which is crude at 10²¹ per cm³. Phonon drag and polarons are left out, and whether the crystal can be so doped or so heated isn't calculated."], "caution": "Some of these results are doubtful; see the notes after them.", "values": {"net_doping_per_cm3": [1e+18, 1e+19, 1e+20, 1e+21], "seebeck_coefficient_microvolt_per_K": {"300 K": [-1, -1, -1, -1], "600 K": [-2, -2, -2, -1], "900 K": [-2, -2, -2, -2]}, "seebeck_coefficient_with_scattering_by_density_of_states_microvolt_per_K": {"300 K": [-2, -2, -2, -1], "600 K": [-4, -4, -4, -2], "900 K": [-7, -7, -6, -2]}, "seebeck_coefficient_by_axis_microvolt_per_K": {"a": {"300 K": [-1, -1, -1, -1], "600 K": [-2, -2, -2, -1], "900 K": [-3, -3, -3, -2]}, "c": {"300 K": [-1, -1, -1, -1], "600 K": [-2, -2, -2, -1], "900 K": [-2, -2, -2, -2]}}, "conductivity_over_relaxation_time_1e18_per_ohm_m_s": {"300 K": [360, 360, 360, 360], "600 K": [360, 360, 360, 360], "900 K": [360, 360, 360, 360]}, "conductivity_over_relaxation_time_by_axis_1e18_per_ohm_m_s": {"a": {"300 K": [290, 290, 290, 290], "600 K": [290, 290, 290, 290], "900 K": [290, 290, 290, 290]}, "c": {"300 K": [500, 500, 500, 510], "600 K": [500, 500, 500, 510], "900 K": [500, 500, 500, 510]}}, "undoped_seebeck_coefficient_microvolt_per_K": {"300 K": -1, "600 K": -2, "900 K": -2}, "undoped_seebeck_coefficient_with_scattering_by_density_of_states_microvolt_per_K": {"300 K": -2, "600 K": -4, "900 K": -7}, "undoped_seebeck_coefficient_by_axis_microvolt_per_K": {"a": {"300 K": -1, "600 K": -2, "900 K": -3}, "c": {"300 K": -1, "600 K": -2, "900 K": -2}}, "undoped_conductivity_over_relaxation_time_1e18_per_ohm_m_s": {"300 K": 360, "600 K": 360, "900 K": 360}, "undoped_conductivity_over_relaxation_time_by_axis_1e18_per_ohm_m_s": {"a": {"300 K": 290, "600 K": 290, "900 K": 290}, "c": {"300 K": 500, "600 K": 500, "900 K": 500}}, "undoped_carriers_of_each_sign_per_cm3": {"300 K": 4.1e+21, "600 K": 4.1e+21, "900 K": 4.1e+21}, "fermi_level_above_the_conduction_band_bottom_eV": {"300 K": [1.16, 1.16, 1.16, 1.24], "600 K": [1.16, 1.16, 1.17, 1.24], "900 K": [1.16, 1.16, 1.17, 1.24]}, "conductivity_mass_in_electron_masses": {"300 K": [0.74, 0.74, 0.74, 0.78], "600 K": [0.74, 0.74, 0.75, 0.78], "900 K": [0.75, 0.75, 0.75, 0.79]}, "seebeck_mass_in_electron_masses": {"300 K": [0.58, 0.58, 0.58, 0.57], "600 K": [0.57, 0.57, 0.57, 0.58], "900 K": [0.58, 0.58, 0.58, 0.6]}, "highest_power_factor_over_relaxation_time_1e10_W_per_m_K2_s": {"300 K": 0.029, "600 K": 0.11, "900 K": 0.22}, "doping_at_that_power_factor_per_cm3": {"300 K": 1e+17, "600 K": 1e+17, "900 K": 1e+17}, "seebeck_coefficient_at_that_power_factor_microvolt_per_K": {"300 K": -1, "600 K": -2, "900 K": -2}, "overlap_of_these_bands_eV": 2.49}, "structure": {"cell": {"a": 4.179, "c": 10.365}, "sites": [["Ca", "2a", 0, 0, 0], ["Ru", "4d", 0, 0.5, 0.25], ["As", "4e", 0, 0, 0.3664]], "relaxed_in": "r²SCAN", "starting_structure": "a calculated one from the Materials Project"}, "ground_state": {"method": "r²SCAN", "program": "dft", "energy_above_hull_meV_per_atom": 0, "magnetic_order": "none"}, "notes_on_the_results": {"notes": ["The bands are r²SCAN's, corrected by a fit to HSE06's own levels at 61 k-points. Near the edges the fit misses a point that is left out of it by about 17 meV, on average.", "The bands have an overlap of 2.49 eV, against an overlap of 2.01 eV in r²SCAN with spin–orbit coupling. A narrow gap or an overlap can change much with the method, and these results with it.", "Within 0.3 eV of their bottom, the conduction bands have minima at the zone-boundary point k = (0.5, 0.5, 0.5) (2 valleys). Here k is in the reciprocal axes of the conventional cell. Valleys with a barrier of under 15 meV between them count as one.", "BoltzTraP2 interpolated the bands from 781 k-points that symmetry leaves distinct, and misses further points in and around the overlap by about 6 meV.", "If the real crystal has a gap, even HSE06 may leave it too narrow or closed, since the structure was relaxed without one, which can move the bonds that set it.", "The undoped crystal's own electrons and holes change the coefficient by 10 μV/K or more up to 10²¹ per cm³ at 300 K, up to 10²¹ at 600 K and up to 10²¹ at 900 K, and the second set's often at heavier doping and lower temperature too. Those values hang on the overlap, and on giving electrons and holes the same relaxation time.", "The undoped values hang on the overlap, and the coefficient above all on the assumption that electrons and holes have the same relaxation time.", "The highest power factor is sought among the dopings of 10¹⁷ to 10²¹ per cm³ that give the coefficient the carriers' own sign, and leave the Fermi level within 0.5 eV of the overlap. At 300, 600 and 900 K it is still rising at one of those limits. At 300, 600 and 900 K its coefficient is under 100 μV/K in size, so the carriers' own conduction of heat would leave a poor thermoelectric."]}, "run_times": {"this_property": ["r²SCAN+SOC single point with band energies, 10 runs (5 atoms, 576 k-points): from 7 s (bands at 12 k-points) to 23 s (bands at 133 k-points) on 16 vCPUs (AMD EPYC), summing to 2.3 min.", "r²SCAN+SOC single point with band energies (5 atoms, 576 k-points, bands at 8 k-points): 17 s on 4 vCPUs (AMD EPYC).", "Gaussian-process model of a hybrid's correction to the bands, 4 runs: 1 to 2 s each on 4 vCPUs, summing to 7 s.", "HSE06+SOC single point with band energies, 3 runs (5 atoms, 75 k-points, light settings): from 3.3 min (bands at 15 k-points) to 4.0 min (bands at 19 k-points) on 16 vCPUs (AMD EPYC), summing to 11 min.", "BoltzTraP2, band interpolation and Boltzmann transport (5 atoms, 9 bands, 781 irreducible k-points): 32 s on 4 vCPUs (AMD EPYC).", "BoltzTraP2, band interpolation and search for valleys (5 atoms, 9 bands, 781 irreducible k-points): 25 s on 4 vCPUs (AMD EPYC).", "Together these used 3.6 vCPU-hours."]}}